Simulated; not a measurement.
{"formula": "UNpMnFe", "space_group": "F-43m", "property": "optical response and colour of a metal", "method": {"name": "r²SCAN", "program": "dft", "known_error": "In our tests on 21 metals, its reflectance near 633 nm missed the measured one by 4 percentage points in the median, but by 19 to 28 in copper, TiN and AuAl₂, and in an earlier test by 38 in VN."}, "notes": ["The spectrum is that of independent particles, without local fields or spin–orbit coupling. The free electrons' damping isn't calculated, but taken as 0.1 eV. The transitions between bands are smeared by 0.1 eV, and their lifetimes, which would smooth peaks and dips, are left out.", "A reflectance is a flat surface's at normal incidence, and the colour is that of its mirror reflection in daylight. They and ε are means over polarisations. The film is free-standing and has that mean ε, and the sunlight is AM1.5G. The sphere is far smaller than the wavelength, and a value for a range is a mean over photon energy.", "The lowest plasmon is taken as the first energy at which ε₁ rises through zero with an ε₂ under 2, or under 5 if that zero is sharp. The strongest peak of energy loss can lie far higher. Over 8 eV ε₁ often grazes zero, so the plasmon can be many eV wide, and another zero could have counted. Its energy hasn't been tested against measurement.", "The remaining notes are on the crystal's structure and ground state.", "A partly filled 5f shell has several states in r²SCAN, and a calculation can end in one that is up to 0.1 eV per atom above the lowest, with another gap and another ranking of the magnetic orders. In our tests, r²SCAN's volumes for metals with moments on uranium, plutonium or americium ran from 6% too small to 15% too large.", "The ground state's moments on uranium and neptunium are the spins alone, without the orbital moments that spin–orbit coupling brings. The real moments on uranium and neptunium, and their order, may be quite different, and in many such metals they vanish.", "DFT can miss strong correlation in the 5f bands of uranium and neptunium, so the real states at the Fermi level may be quite different.", "r²SCAN can give a metal moments that are too large, or that the real one lacks, and can choose the wrong order."], "values": {"unscreened_plasma_energy_of_free_electrons_eV": 2.37, "lowest_plasmon_eV": 15.13, "interband_onset_eV": null, "reflectance_percent": {"450 nm": 60, "550 nm": 65, "633 nm": 66, "650 nm": 65}, "permittivity_at_633_nm": {"ε1": 3.3, "ε2": 48}, "interband_ε2": {"0.5 eV": 75, "0.75 eV": 54, "1 eV": 41, "1.25 eV": 46, "1.5 eV": 55, "2 eV": 47, "3 eV": 23, "5 eV": 15}, "colour_CIELAB": {"L*": 84, "a*": 0, "b*": 4, "C*": 4}, "sunlight_absorbed_by_an_opaque_piece_percent": 37, "daylight_through_a_10_nm_film_percent": 10, "absorption_of_a_small_sphere_in_water_um2_per_um3": {"400 to 700 nm": 8.7, "700 to 1350 nm": 2.3}, "mean_interband_ε2_from_800_to_2500_nm": 51}, "structure": {"cell": {"a": 6.39}, "sites": [["U", "4a", 0, 0, 0], ["Np", "4c", 0.25, 0.25, 0.25], ["Mn", "4d", 0.75, 0.75, 0.75], ["Fe", "4b", 0.5, 0.5, 0.5]], "relaxed_in": "r²SCAN", "starting_structure": "a calculated one from the Alexandria database"}, "ground_state": {"method": "r²SCAN", "program": "dft", "energy_above_hull_meV_per_atom": 0, "magnetic_order": "ferrimagnetic"}, "notes_on_the_results": {"notes": ["The mean ε₁ first rises through zero at 0.26 eV, but with an ε₂ of 115 that is too damped to count as a plasmon. The lowest zero that is sharp, or has little loss, is the plasmon at 15.13 eV.", "Up to 8 eV, the mean ε₂ of the transitions between bands has a local peak of 55 at 1.5 eV. It is already over 1 at 0.3 eV, the lowest energy that is looked at, so no onset is given. A clear window, in which it stays under 1 just above the plasmon, is looked for only where the plasmon lies under 5 eV.", "The absorption of a small sphere of it in water has no strong, clear peak between 0.5 and 5 eV, but rises to 35 μm² per μm³ by 5 eV. The sphere's plasmon needs ε₁ near −3.5 and a small ε₂.", "These are the figures of the magnetic order that is given, and can change much with that order. The plasma energy and colour can be far off if the moments are false. Correlation, which makes the electrons of a narrow f band heavier, is left out, so the real plasma energies are probably lower. r²SCAN misplaces the f levels of uranium and Np, so the transitions from or to them are unreliable."]}, "run_times": {"this_property": ["r²SCAN single point with independent-particle optics (4 atoms, 15×15×15 k-mesh, 55 empty bands, k·p interpolation between the k-points, spin-polarised): 14 min on 4 vCPUs (Intel Xeon)."]}}